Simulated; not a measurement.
{"formula": "CaPt6B3", "space_group": "Cm", "property": "plasma frequency and Fermi velocity", "method": {"name": "r²SCAN", "program": "The DFT code and BoltzTraP2 26.3.1", "known_error": "In our tests on 28 metals, its plasma frequencies missed the measured ones by 13% in the median and were mostly too high, most of all in the magnets Fe and FeSn, at 1.7 and 2.6 times the measured."}, "notes": ["BoltzTraP2 interpolated the bands from 424 irreducible k-points. The sums over the Fermi surface are at 300 K, without spin–orbit coupling. The plasma frequency is Drude's, unscreened. All electrons are taken to have one mean free path λ, which isn't calculated. Correlations that make electrons heavier are left out."], "structure": {"cell": {"a": 5.673, "b": 9.642, "c": 5.497, "beta": 108.68}, "sites": [["Ca", "2a", 0, 0, 0], ["Pt", "2a", 0.4591, 0, 0.8991], ["Pt", "2a", 0.5161, 0, 0.4263], ["Pt", "4b", 0.2302, 0.2536, 0.9199], ["Pt", "4b", 0.4575, 0.3169, 0.4446], ["B", "2a", 0.1785, 0, 0.526], ["B", "4b", 0.0663, 0.3292, 0.2002]], "relaxed_in": "r²SCAN", "starting_structure": "a calculated one from the Alexandria database"}, "values": {"plasma_frequency_eV": 3.4, "rms_fermi_velocity_1e5_m_per_s": 4.6, "resistivity_times_mean_free_path_1e-16_ohm_m2": 21.6, "lowest_plasma_frequency_eV": 2.78, "highest_plasma_frequency_eV": 4.36, "resistivity_times_mean_free_path_along_best_axis_1e-16_ohm_m2": 13.5, "resistivity_times_mean_free_path_along_worst_axis_1e-16_ohm_m2": 32.3}, "ground_state": {"method": "r²SCAN", "program": "dft", "energy_above_hull_meV_per_atom": 100, "magnetic_order": "none"}, "notes_on_the_results": {"notes": ["The plasma frequency is 4.36 eV at 13° from the normal to the ab plane, 2.82 at 13° from a and 2.78 along b, with a root mean square of 3.40. On their own k-mesh, these sums have 0.30 states per eV and atom at the Fermi level.", "The resistivity times λ is 13.5 × 10⁻¹⁶ Ω m² at 12° from the normal to the ab plane, 29.7 along b and 32.3 at 12° from a, with a harmonic mean of 21.6."]}, "run_times": {"this_property": ["r²SCAN single point with band energies, 3 runs (10 atoms, 288 k-points): from 17 s (bands at 159 k-points) to 29 s (bands at 320 k-points) on 16 vCPUs (Intel Xeon), summing to 66 s.", "BoltzTraP2, band interpolation and Boltzmann transport, 2 runs (10 atoms, 4 bands): 5 s (159 irreducible k-points) and 6 s (424 irreducible k-points) on 4 vCPUs (AMD EPYC).", "Together these used 18 vCPU-minutes."]}}